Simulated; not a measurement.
{"formula": "KSr2SbCl8", "space_group": "P2/m", "property": "orbital make-up of the electronic states", "method": {"name": "r²SCAN+rVV10, with Löwdin's projections of the states", "program": "our DFT code", "known_error": "In our tests on 61 crystals, our DFT code and VASP agreed within 0.05 eV on a centre and 1 point on a share nine times in ten, but another choice of orbitals often changes a share by 10 to 60% of itself, and typically moves a centre by 0.1 eV, or by 0.3 for an early metal's d and 0.7 for a metal's p."}, "notes": ["Our DFT code projects the states on free atoms' orbitals, made orthogonal by Löwdin's method, and our own script averages over energy, so counts and shares are approximate.", "A shell's centre is the mean energy of the middle 80% of its filled states, over all its element's atoms, and its marks are the means around their 10% and 90% points. Its count includes its share of the bonds, so a formally empty shell has one too.", "Energies are from the valence-band top, and states are counted down to −17 eV. A shell may have gaps between its marks, so its centre is a mean and needn't be a level. Weight in a distant band can pull a mark far out, and the centre too.", "The shares of the highest filled and the lowest empty state are means over any states that are degenerate with them. Those within 0.3 eV can differ, since a flatter band nearby can outweigh that state.", "The rest of the states lies in shells that aren't named, such as most elements' outer s, or in no orbital, as between the atoms. Most metals' empty p shells aren't projected on, so their neighbours' counts and shares take in part of that weight.", "The empty d shell of Sr is projected on for the shares, and not for the counts.", "The d shell of Sr is wide enough to take in part of the neighbours' states, so its weight in the filled states can be too high.", "These states are calculated without spin–orbit coupling, which would split Sb 5p.", "The remaining notes are on the crystal's structure and ground state.", "The gap of a halide in r²SCAN+rVV10 is typically 25 to 35% too narrow, by our tests.", "With spin–orbit coupling a gap in r²SCAN+rVV10 is usually too narrow, so it needn't be nearer the real one than the gap without."], "values": {"filled_shells": {"K 3p": {"electrons_per_atom": 6.0, "centre_eV": -11.59, "lower_mark_eV": -11.6, "upper_mark_eV": -11.5}, "Sb 5s": {"electrons_per_atom": 2.0, "centre_eV": -6.97, "lower_mark_eV": -11.7, "upper_mark_eV": -0.2}, "Sb 5p": {"electrons_per_atom": 1.9, "centre_eV": null, "lower_mark_eV": null, "upper_mark_eV": -3.7}, "Cl 3p": {"electrons_per_atom": 5.7, "centre_eV": -1.94, "lower_mark_eV": -3.4, "upper_mark_eV": -1.1}}, "shares_within_0.3_eV_of_the_valence_band_top_percent": {"Cl 3p": 73, "Sb 5s": 22, "Sr 4d": 2, "the rest": 3}, "shares_within_0.3_eV_of_the_conduction_band_bottom_percent": {"Sb 5p": 61, "Cl 3p": 20, "Sr 4d": 9, "the rest": 11}, "shares_of_the_highest_filled_state_percent": {"Cl 3p": 75, "Sb 5s": 23, "the rest": 1}, "shares_of_the_lowest_empty_state_percent": {"Sb 5p": 62, "Cl 3p": 15, "Sr 4d": 12, "the rest": 11}}, "structure": {"cell": {"a": 6.457, "b": 8.89, "c": 6.515, "beta": 90.39}, "sites": [["K", "1a", 0, 0, 0], ["Sr", "2l", 0.5, 0.2483, 0.5], ["Sb", "1b", 0, 0.5, 0], ["Cl", "2m", 0.2569, 0, 0.3759], ["Cl", "2n", 0.2403, 0.5, 0.3429], ["Cl", "4o", 0.2422, 0.2836, 0.8598]], "relaxed_in": "r²SCAN+rVV10", "starting_structure": "a calculated one from the Alexandria database"}, "ground_state": {"method": "r²SCAN+rVV10", "program": "our DFT code", "energy_above_hull_meV_per_atom": 89, "magnetic_order": "none"}, "notes_on_the_results": {"notes": ["Part of Sb 5p lies far down, among the s bands, which pull its lower mark down to −14.4 eV, and can pull its centre too, which comes out at −5.19 eV, so neither is given as a value.", "The highest energy at which K 3p holds most of the states is −11.46 eV, and the next band begins 3.00 eV above that."]}, "run_times": {"this_property": ["Our DFT code, r²SCAN+rVV10 single point with density of states, 2 runs (12 atoms, 48 k-points, 567-point k-mesh for the density of states): 45 to 60 s each on 16 vCPUs (Intel Xeon).", "Of these, the runs added for the analysis of the shells (methods run: r²SCAN+rVV10) used 16 vCPU-minutes.", "Of these, the runs added for the analysis of the band edges (methods run: r²SCAN+rVV10) used 12 vCPU-minutes.", "A calculation may also rest on runs that weren't added for it."]}}